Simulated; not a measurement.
{"material": "amorphous Si₀.₇Hf₀.₃O₁.₇₁N₀.₁₉ on Si", "family": "amorphous insulators on silicon, germanium and other cubic channels", "design": {"channel": "Si", "host": "Si", "guest": "Hf", "share": 0.3, "nitrogen": 0.1}, "what": "one periodic stack of amorphous Si₀.₇Hf₀.₃O₁.₇₁N₀.₁₉ and Si(001), with two interfaces", "formula": "Hf13N10O87Si118", "method": "A stack is periodic, with two abrupt interfaces on Si(001), and has no native oxide, interlayer, hydrogen or fixed charge. The insulator has just enough extra anions to take the electrons of the faces' cut bonds. The insulator was melted and quenched between the faces by the learned potential PET-MAD, with every mass set to 25 u, under restraints that keep the channel whole, its back bonds free of anions, the anions apart and the film unpolarised. Then r²SCAN relaxed it for up to about eight steps at one k-point, with the channel's inner planes held, and lined up the two sides by the potentials at their atoms. The insulator's edges are medians over 6 cells of the glass alone, which PET-MAD quenched and r²SCAN relaxed. They are from PBE0 with 1/ε∞ of exact exchange, in one snapshot of PET-MAD's zero-point and 300 K vibrations. The channel's edges are HSE06's at r²SCAN's lattice, with the valence edge raised as spin–orbit coupling raises r²SCAN's. The code is our DFT code, but for the channel's lattice and spin–orbit shift and the glass's ε∞, which are VASP's.", "check_against_measurements": {"summary": "This method failed its check, against internal photoemission from one group on 12 channels and photoemission from seven groups on silicon. Between channels, a change in the insulator's conduction edge over the channel's valence edge was 0.68 eV off (root mean square), where 0.5 was allowed and predicting no change gives 0.70. A change of insulator was 0.69 eV off for electrons, against 0.64, and 0.87 for holes, against 0.92. Without silica, both were about twice as far off as predicting no change. Against internal photoemission, the conduction edges of insulators other than silica lay 0.5 eV too low on silicon, on average, and 0.5 eV too high on germanium. Barriers for holes were 0.7 eV too high on average, and Al₂O₃'s and HfO₂'s on silicon 0.9 to 2.3 eV too high. Nine of the alloy channels weren't compared, SiGe among them. The channel's gap, which the barrier for electrons subtracts, is unchecked, as are the density, the permittivity and the bonds.", "properties": {}}, "caveats": ["The potential feels no long-range field, and it sets where the ions near the interface end up, and so the interface's dipole. Melting eight pairs again in r²SCAN moved their mean barriers by up to 0.7 eV, and the standard errors leave that out.", "A stack has a gap if r²SCAN gives it over 0.3 eV at its one k-point. The others are averaged in, and the mean is unsound if they are the majority.", "By our own rule, a cell is partly crystallised if its cations' strongest Bragg peak is over half a perfect crystal's. Glassy ones have 0.15 to 0.4 of it, and some lie between.", "The hybrid's gaps of these glasses can miss those of real films by about 2 eV either way. Silica's is 9.9 eV against a measured 8.9 (Afanas'ev and Stesmans, 2000)."], "against_photoemission": "This very pair wasn't compared. In the check's Si₀.₆Hf₀.₄O₂ on Si, the insulator's conduction edge over the channel's valence edge is 0.28 eV above one group's measured value, and the barrier for holes is 1.22 eV above one group's measured value. Nitrogen moves the valence edge, and this design may miss by another amount.", "this_stack": {"electron_barrier_ev": 3.596, "hole_barrier_ev": 2.878, "r2scan_gap_at_one_k_point_ev": 1.233}, "mean_of_all_stacks": {"electron_barrier_ev": 2.435, "hole_barrier_ev": 4.039, "percent_with_a_gap": 90.0}, "partly_crystallised": false, "strongest_bragg_peak_of_the_cations": 0.186, "mean_atom_of_the_channel_faces": {"bonds_to_insulator_anions": 1.938, "bonds_to_insulator_cations": 0.125, "bonds_along_the_face": 0.125, "share_with_under_four_bonds": 0.0}, "largest_force_left_ev_angstrom": 0.062, "quench_ps": 13.8, "structure_from_learned_potential": {"lattice_angstrom": [[10.88, 0.0, 0.0], [0.0, 10.88, 0.0], [0.0, 0.0, 31.625]], "sites_fractional": [["Si", 0.9694, 0.9869, 0.4251], ["Si", 0.2615, 0.2769, 0.4323], ["Si", 0.016, 0.5298, 0.432], ["Si", 0.2137, 0.7425, 0.431], ["Si", 0.5305, 0.019, 0.4247], ["Si", 0.725, 0.2397, 0.428], ["Si", 0.4749, 0.4753, 0.4353], ["Si", 0.7517, 0.7838, 0.4301], ["Si", 0.1279, 0.3892, 0.3884], ["Si", 0.3721, 0.13, 0.3901], ["Si", 0.1146, 0.8762, 0.3849], ["Si", 0.3714, 0.6302, 0.3935], ["Si", 0.6138, 0.3795, 0.3876], ["Si", 0.8747, 0.14, 0.3857], ["Si", 0.6297, 0.8831, 0.3806], ["Si", 0.8673, 0.633, 0.3909], ["Si", 0.007, 0.2586, 0.3446], ["Si", 0.25, 0.0023, 0.3455], ["Si", 0.9923, 0.7473, 0.3436], ["Si", 0.2552, 0.5075, 0.345], ["Si", 0.4964, 0.2491, 0.3441], ["Si", 0.7578, 0.0078, 0.3416], ["Si", 0.4974, 0.7483, 0.3454], ["Si", 0.7485, 0.5022, 0.3463], ["Si", 0.125, 0.125, 0.301], ["Si", 0.375, 0.375, 0.301], ["Si", 0.125, 0.625, 0.301], ["Si", 0.375, 0.875, 0.301], ["Si", 0.625, 0.125, 0.301], ["Si", 0.875, 0.375, 0.301], ["Si", 0.625, 0.625, 0.301], ["Si", 0.875, 0.875, 0.301], ["Si", 0.0, 0.0, 0.258], ["Si", 0.25, 0.25, 0.258], ["Si", 0.0, 0.5, 0.258], ["Si", 0.25, 0.75, 0.258], ["Si", 0.5, 0.0, 0.258], ["Si", 0.75, 0.25, 0.258], ["Si", 0.5, 0.5, 0.258], ["Si", 0.75, 0.75, 0.258], ["Si", 0.125, 0.375, 0.215], ["Si", 0.375, 0.125, 0.215], ["Si", 0.125, 0.875, 0.215], ["Si", 0.375, 0.625, 0.215], ["Si", 0.625, 0.375, 0.215], ["Si", 0.875, 0.125, 0.215], ["Si", 0.625, 0.875, 0.215], ["Si", 0.875, 0.625, 0.215], ["Si", 0.0, 0.25, 0.172], ["Si", 0.25, 0.0, 0.172], ["Si", 0.0, 0.75, 0.172], ["Si", 0.25, 0.5, 0.172], ["Si", 0.5, 0.25, 0.172], ["Si", 0.75, 0.0, 0.172], ["Si", 0.5, 0.75, 0.172], ["Si", 0.75, 0.5, 0.172], ["Si", 0.125, 0.125, 0.129], ["Si", 0.375, 0.375, 0.129], ["Si", 0.125, 0.625, 0.129], ["Si", 0.375, 0.875, 0.129], ["Si", 0.625, 0.125, 0.129], ["Si", 0.875, 0.375, 0.129], ["Si", 0.625, 0.625, 0.129], ["Si", 0.875, 0.875, 0.129], ["Si", 0.0019, 0.9931, 0.0839], ["Si", 0.2499, 0.2519, 0.0861], ["Si", 0.0072, 0.4908, 0.0834], ["Si", 0.2535, 0.7461, 0.0843], ["Si", 0.5018, 0.9951, 0.0858], ["Si", 0.7615, 0.2373, 0.0844], ["Si", 0.5109, 0.4933, 0.087], ["Si", 0.7554, 0.7429, 0.0868], ["Si", 0.1383, 0.3737, 0.0369], ["Si", 0.3624, 0.1107, 0.0455], ["Si", 0.1271, 0.8664, 0.0391], ["Si", 0.3806, 0.6097, 0.0453], ["Si", 0.6221, 0.3494, 0.0443], ["Si", 0.8794, 0.1108, 0.0363], ["Si", 0.6298, 0.8663, 0.0449], ["Si", 0.8776, 0.6152, 0.0424], ["Si", 0.0527, 0.2005, 0.0011], ["Si", 0.2105, 0.0329, 0.0005], ["Si", 0.9838, 0.7543, 0.9979], ["Si", 0.2981, 0.4795, 0.9927], ["Si", 0.4716, 0.2469, 0.0058], ["Si", 0.7648, 0.9527, 0.9953], ["Si", 0.5255, 0.7154, 0.0063], ["Si", 0.755, 0.5347, 0.9874], ["O", 0.7892, 0.2063, 0.9361], ["Si", 0.3546, 0.9349, 0.4884], ["O", 0.1168, 0.6354, 0.4484], ["Si", 0.0013, 0.736, 0.6807], ["O", 0.0468, 0.9117, 0.6043], ["Hf", 0.405, 0.6478, 0.811], ["O", 0.3819, 0.2998, 0.5737], ["Si", 0.3865, 0.3524, 0.6223], ["N", 0.9993, 0.5457, 0.8538], ["O", 0.623, 0.8772, 0.8439], ["O", 0.1364, 0.2286, 0.6391], ["Hf", 0.8026, 0.2227, 0.7595], ["Si", 0.6849, 0.8302, 0.797], ["O", 0.7847, 0.0413, 0.5159], ["Si", 0.3427, 0.7503, 0.548], ["Si", 0.3706, 0.5773, 0.7243], ["Hf", 0.6347, 0.5339, 0.8825], ["O", 0.8034, 0.2479, 0.6894], ["O", 0.2747, 0.0054, 0.9547], ["Si", 0.0854, 0.5156, 0.727], ["O", 0.7676, 0.4824, 0.8417], ["O", 0.8399, 0.6573, 0.5841], ["Si", 0.6974, 0.704, 0.5901], ["O", 0.9779, 0.2597, 0.5177], ["Si", 0.8856, 0.9446, 0.4992], ["Si", 0.9, 0.513, 0.5838], ["O", 0.8789, 0.8584, 0.9873], ["Si", 0.8787, 0.3627, 0.5034], ["Hf", 0.4652, 0.8671, 0.7148], ["O", 0.0912, 0.6952, 0.6386], ["O", 0.5382, 0.5244, 0.8305], ["N", 0.9729, 0.6071, 0.7079], ["Si", 0.4913, 0.1171, 0.6462], ["O", 0.6328, 0.6821, 0.5447], ["O", 0.9314, 0.8431, 0.5303], ["O", 0.8799, 0.1393, 0.618], ["O", 0.119, 0.5164, 0.7776], ["N", 0.7637, 0.278, 0.4801], ["O", 0.1388, 0.1828, 0.8225], ["O", 0.2181, 0.2062, 0.723], ["Hf", 0.5959, 0.8363, 0.9114], ["O", 0.9311, 0.3249, 0.804], ["Si", 0.4748, 0.9407, 0.8403], ["N", 0.4453, 0.4945, 0.7592], ["O", 0.6341, 0.697, 0.7831], ["O", 0.2273, 0.5568, 0.7063], ["O", 0.252, 0.8455, 0.467], ["O", 0.0154, 0.6903, 0.9531], ["Si", 0.9272, 0.2227, 0.9138], ["Hf", 0.0527, 0.0903, 0.6091], ["O", 0.303, 0.9462, 0.7338], ["O", 0.8342, 0.4345, 0.5454], ["Si", 0.089, 0.0727, 0.851], ["O", 0.6322, 0.6168, 0.6236], ["Hf", 0.2725, 0.6385, 0.6386], ["O", 0.6597, 0.5192, 0.6986], ["O", 0.6181, 0.1757, 0.745], ["O", 0.3779, 0.7113, 0.7478], ["Hf", 0.6275, 0.5142, 0.7679], ["O", 0.4914, 0.0154, 0.6826], ["O", 0.9576, 0.1347, 0.749], ["O", 0.5786, 0.1585, 0.5307], ["O", 0.7205, 0.6987, 0.8961], ["O", 0.5549, 0.5253, 0.4762], ["O", 0.2862, 0.4614, 0.6268], ["O", 0.615, 0.3789, 0.9148], ["O", 0.6301, 0.1691, 0.6367], ["Si", 0.5691, 0.5327, 0.6585], ["O", 0.6586, 0.736, 0.4676], ["O", 0.0231, 0.9733, 0.8203], ["O", 0.3815, 0.3527, 0.9865], ["O", 0.3832, 0.6982, 0.5931], ["O", 0.9116, 0.3433, 0.8864], ["Si", 0.0821, 0.1625, 0.505], ["O", 0.6295, 0.6179, 0.9865], ["N", 0.0235, 0.3768, 0.7181], ["O", 0.3698, 0.3722, 0.45], ["Hf", 0.0321, 0.7512, 0.5742], ["O", 0.8125, 0.529, 0.9409], ["Si", 0.3627, 0.6846, 0.9284], ["O", 0.2012, 0.0036, 0.8761], ["O", 0.5679, 0.1979, 0.9689], ["N", 0.4465, 0.9487, 0.8924], ["Si", 0.2359, 0.1805, 0.6737], ["O", 0.3752, 0.8957, 0.5379], ["Si", 0.7381, 0.8613, 0.6611], ["Si", 0.2957, 0.9406, 0.9087], ["Hf", 0.0856, 0.2455, 0.764], ["Hf", 0.4105, 0.137, 0.5503], ["O", 0.2682, 0.7931, 0.9143], ["Si", 0.9627, 0.84, 0.8231], ["Si", 0.6712, 0.2877, 0.9489], ["O", 0.8697, 0.7901, 0.666], ["O", 0.1671, 0.2261, 0.4693], ["Si", 0.9073, 0.4199, 0.8424], ["O", 0.6268, 0.8051, 0.6888], ["O", 0.937, 0.8057, 0.872], ["O", 0.0195, 0.2462, 0.9531], ["O", 0.768, 0.4055, 0.753], ["N", 0.8598, 0.891, 0.449], ["O", 0.8308, 0.8366, 0.7977], ["O", 0.4221, 0.6887, 0.5084], ["Si", 0.6882, 0.1455, 0.498], ["O", 0.1328, 0.1137, 0.5496], ["O", 0.4433, 0.0522, 0.6024], ["Si", 0.5677, 0.6594, 0.4997], ["O", 0.9442, 0.457, 0.4699], ["O", 0.1977, 0.0298, 0.6643], ["O", 0.4752, 0.6686, 0.8921], ["O", 0.9824, 0.1111, 0.8864], ["O", 0.5213, 0.4131, 0.6335], ["O", 0.7036, 0.8409, 0.6099], ["O", 0.7376, 0.1108, 0.807], ["Si", 0.6096, 0.0811, 0.7831], ["Si", 0.7703, 0.1433, 0.6535], ["N", 0.3018, 0.5645, 0.95], ["O", 0.4056, 0.831, 0.817], ["O", 0.614, 0.9306, 0.7653], ["O", 0.6881, 0.9425, 0.9506], ["O", 0.4789, 0.9224, 0.4606], ["O", 0.195, 0.7376, 0.5468], ["O", 0.7022, 0.3854, 0.9939], ["O", 0.7651, 0.0036, 0.6728], ["O", 0.4902, 0.0681, 0.8143], ["O", 0.8715, 0.4536, 0.6292], ["O", 0.0077, 0.0392, 0.479], ["O", 0.4385, 0.5975, 0.6771], ["O", 0.0339, 0.5579, 0.5704], ["O", 0.2456, 0.6131, 0.8356], ["Hf", 0.9163, 0.6513, 0.9022], ["Si", 0.2181, 0.9073, 0.6948], ["N", 0.6355, 0.1172, 0.4471], ["Si", 0.1041, 0.6044, 0.8191], ["O", 0.4681, 0.7709, 0.9608], ["O", 0.0865, 0.8412, 0.7034], ["N", 0.3793, 0.2276, 0.6563], ["Hf", 0.8627, 0.4387, 0.6926], ["O", 0.3138, 0.8071, 0.6716], ["O", 0.0559, 0.7388, 0.8032], ["O", 0.3312, 0.0791, 0.4943]]}, "structure_after_r2scan": {"lattice_angstrom": [[10.88, 0.0, 0.0], [0.0, 10.88, 0.0], [0.0, 0.0, 31.625]], "sites_fractional": [["Si", 0.9657, 0.9875, 0.4241], ["Si", 0.2588, 0.2769, 0.4325], ["Si", 0.0109, 0.5304, 0.4315], ["Si", 0.2095, 0.7417, 0.4327], ["Si", 0.5246, 0.0174, 0.4262], ["Si", 0.7198, 0.2372, 0.429], ["Si", 0.4712, 0.4751, 0.4354], ["Si", 0.7492, 0.7834, 0.4292], ["Si", 0.1245, 0.3887, 0.3888], ["Si", 0.3696, 0.1297, 0.3909], ["Si", 0.1148, 0.8773, 0.3857], ["Si", 0.3687, 0.6314, 0.3944], ["Si", 0.6118, 0.379, 0.3882], ["Si", 0.8706, 0.1415, 0.3859], ["Si", 0.625, 0.8841, 0.3811], ["Si", 0.865, 0.6338, 0.3902], ["Si", 0.0055, 0.2576, 0.3445], ["Si", 0.25, 0.002, 0.3454], ["Si", 0.9929, 0.7478, 0.3436], ["Si", 0.2537, 0.5066, 0.3453], ["Si", 0.4954, 0.2478, 0.3444], ["Si", 0.7557, 0.0064, 0.3418], ["Si", 0.4958, 0.7474, 0.3454], ["Si", 0.7474, 0.5007, 0.346], ["Si", 0.125, 0.125, 0.301], ["Si", 0.375, 0.375, 0.301], ["Si", 0.125, 0.625, 0.301], ["Si", 0.375, 0.875, 0.301], ["Si", 0.625, 0.125, 0.301], ["Si", 0.875, 0.375, 0.301], ["Si", 0.625, 0.625, 0.301], ["Si", 0.875, 0.875, 0.301], ["Si", 0.0, 0.0, 0.258], ["Si", 0.25, 0.25, 0.258], ["Si", 0.0, 0.5, 0.258], ["Si", 0.25, 0.75, 0.258], ["Si", 0.5, 0.0, 0.258], ["Si", 0.75, 0.25, 0.258], ["Si", 0.5, 0.5, 0.258], ["Si", 0.75, 0.75, 0.258], ["Si", 0.125, 0.375, 0.215], ["Si", 0.375, 0.125, 0.215], ["Si", 0.125, 0.875, 0.215], ["Si", 0.375, 0.625, 0.215], ["Si", 0.625, 0.375, 0.215], ["Si", 0.875, 0.125, 0.215], ["Si", 0.625, 0.875, 0.215], ["Si", 0.875, 0.625, 0.215], ["Si", 0.0, 0.25, 0.172], ["Si", 0.25, 0.0, 0.172], ["Si", 0.0, 0.75, 0.172], ["Si", 0.25, 0.5, 0.172], ["Si", 0.5, 0.25, 0.172], ["Si", 0.75, 0.0, 0.172], ["Si", 0.5, 0.75, 0.172], ["Si", 0.75, 0.5, 0.172], ["Si", 0.125, 0.125, 0.129], ["Si", 0.375, 0.375, 0.129], ["Si", 0.125, 0.625, 0.129], ["Si", 0.375, 0.875, 0.129], ["Si", 0.625, 0.125, 0.129], ["Si", 0.875, 0.375, 0.129], ["Si", 0.625, 0.625, 0.129], ["Si", 0.875, 0.875, 0.129], ["Si", 0.0004, 0.9931, 0.0842], ["Si", 0.2506, 0.2529, 0.0859], ["Si", 0.0071, 0.4914, 0.0836], ["Si", 0.2513, 0.748, 0.0847], ["Si", 0.501, 0.9963, 0.086], ["Si", 0.7605, 0.2395, 0.0848], ["Si", 0.5079, 0.4977, 0.0866], ["Si", 0.7533, 0.7451, 0.087], ["Si", 0.1374, 0.3745, 0.0368], ["Si", 0.3637, 0.1118, 0.0451], ["Si", 0.125, 0.8671, 0.039], ["Si", 0.376, 0.6137, 0.0449], ["Si", 0.62, 0.352, 0.0456], ["Si", 0.8766, 0.1121, 0.0372], ["Si", 0.6265, 0.8683, 0.0446], ["Si", 0.8767, 0.6178, 0.0436], ["Si", 0.0529, 0.1978, 0.0037], ["Si", 0.2101, 0.0335, 0.0012], ["Si", 0.9797, 0.7568, 0.9978], ["Si", 0.2976, 0.4817, 0.9924], ["Si", 0.4723, 0.2509, 0.0058], ["Si", 0.7623, 0.9562, 0.9961], ["Si", 0.5226, 0.7177, 0.0061], ["Si", 0.7531, 0.5383, 0.9897], ["O", 0.7908, 0.2214, 0.9349], ["Si", 0.3494, 0.9296, 0.491], ["O", 0.1114, 0.6348, 0.4491], ["Si", 0.9848, 0.7386, 0.6805], ["O", 0.0253, 0.9143, 0.6053], ["Hf", 0.4186, 0.6607, 0.8067], ["O", 0.3708, 0.2881, 0.5726], ["Si", 0.372, 0.3534, 0.6195], ["N", 0.0242, 0.5538, 0.856], ["O", 0.6224, 0.886, 0.8438], ["O", 0.1219, 0.235, 0.64], ["Hf", 0.8067, 0.2449, 0.7639], ["Si", 0.6848, 0.8464, 0.7963], ["O", 0.7842, 0.0368, 0.5162], ["Si", 0.3575, 0.7473, 0.5534], ["Si", 0.362, 0.589, 0.7206], ["Hf", 0.6353, 0.5446, 0.8828], ["O", 0.8023, 0.2522, 0.6931], ["O", 0.272, 0.0062, 0.9549], ["Si", 0.0827, 0.5223, 0.7276], ["O", 0.7976, 0.5076, 0.8562], ["O", 0.8391, 0.6626, 0.5845], ["Si", 0.6944, 0.7056, 0.5904], ["O", 0.9779, 0.2657, 0.5164], ["Si", 0.8859, 0.9432, 0.4981], ["Si", 0.8992, 0.5166, 0.5827], ["O", 0.8752, 0.8613, 0.9873], ["Si", 0.8742, 0.3647, 0.5031], ["Hf", 0.4631, 0.8915, 0.7272], ["O", 0.0667, 0.693, 0.6379], ["O", 0.5642, 0.5412, 0.8256], ["N", 0.966, 0.6099, 0.7093], ["Si", 0.4839, 0.1259, 0.6513], ["O", 0.6362, 0.6832, 0.544], ["O", 0.9398, 0.8409, 0.5274], ["O", 0.8689, 0.1448, 0.621], ["O", 0.1238, 0.5256, 0.7774], ["N", 0.7604, 0.2755, 0.481], ["O", 0.1355, 0.1875, 0.8245], ["O", 0.2109, 0.2006, 0.7228], ["Hf", 0.5947, 0.8447, 0.9118], ["O", 0.9325, 0.3421, 0.8067], ["Si", 0.4748, 0.9525, 0.839], ["N", 0.4402, 0.5142, 0.758], ["O", 0.6238, 0.7215, 0.7775], ["O", 0.2194, 0.5629, 0.704], ["O", 0.2449, 0.8369, 0.472], ["O", 0.0115, 0.6939, 0.9529], ["Si", 0.9321, 0.227, 0.9153], ["Hf", 0.0404, 0.093, 0.6104], ["O", 0.2859, 0.9432, 0.7296], ["O", 0.8302, 0.4369, 0.5452], ["Si", 0.0835, 0.0762, 0.8521], ["O", 0.6379, 0.6099, 0.6228], ["Hf", 0.2597, 0.6448, 0.6314], ["O", 0.6457, 0.5129, 0.6948], ["O", 0.6181, 0.2061, 0.7513], ["O", 0.372, 0.7235, 0.7434], ["Hf", 0.6253, 0.5341, 0.7598], ["O", 0.4817, 0.0363, 0.6915], ["O", 0.9542, 0.1455, 0.7533], ["O", 0.5801, 0.1522, 0.5334], ["O", 0.7145, 0.708, 0.9], ["O", 0.5513, 0.5239, 0.4765], ["O", 0.2736, 0.4639, 0.622], ["O", 0.6134, 0.3893, 0.9148], ["O", 0.6219, 0.1817, 0.6428], ["Si", 0.5555, 0.5318, 0.6542], ["O", 0.6568, 0.7339, 0.4668], ["O", 0.0187, 0.9773, 0.8211], ["O", 0.3814, 0.3553, 0.9867], ["O", 0.4111, 0.6913, 0.5958], ["O", 0.9432, 0.3515, 0.8899], ["Si", 0.0779, 0.1631, 0.505], ["O", 0.6251, 0.6169, 0.9889], ["N", 0.0217, 0.3813, 0.7202], ["O", 0.3665, 0.3724, 0.4505], ["Hf", 0.0254, 0.7536, 0.5757], ["O", 0.8115, 0.5342, 0.9436], ["Si", 0.3622, 0.6858, 0.9265], ["O", 0.1944, 0.0046, 0.8769], ["O", 0.5677, 0.2053, 0.968], ["N", 0.4389, 0.9493, 0.8902], ["Si", 0.2242, 0.1834, 0.6728], ["O", 0.3771, 0.8935, 0.541], ["Si", 0.7197, 0.8642, 0.6631], ["Si", 0.2905, 0.9417, 0.9086], ["Hf", 0.0884, 0.2499, 0.7652], ["Hf", 0.4135, 0.1249, 0.5537], ["O", 0.2653, 0.7941, 0.9144], ["Si", 0.9611, 0.843, 0.8234], ["Si", 0.6705, 0.2973, 0.9487], ["O", 0.8464, 0.786, 0.67], ["O", 0.1676, 0.2233, 0.4698], ["Si", 0.9288, 0.4318, 0.8472], ["O", 0.6039, 0.8174, 0.6912], ["O", 0.9313, 0.8037, 0.8715], ["O", 0.023, 0.2378, 0.9553], ["O", 0.7708, 0.428, 0.7545], ["N", 0.857, 0.891, 0.448], ["O", 0.83, 0.8406, 0.7973], ["O", 0.4227, 0.6893, 0.5103], ["Si", 0.6867, 0.1424, 0.4993], ["O", 0.1165, 0.1091, 0.5502], ["O", 0.4466, 0.0511, 0.608], ["Si", 0.5677, 0.6583, 0.4996], ["O", 0.9347, 0.4605, 0.4691], ["O", 0.1855, 0.0334, 0.6609], ["O", 0.4719, 0.673, 0.889], ["O", 0.9766, 0.1126, 0.8871], ["O", 0.5082, 0.4149, 0.6282], ["O", 0.6909, 0.841, 0.6115], ["O", 0.7413, 0.1349, 0.8123], ["Si", 0.6146, 0.1072, 0.788], ["Si", 0.7621, 0.1482, 0.6575], ["N", 0.3061, 0.5648, 0.9493], ["O", 0.4186, 0.8556, 0.8055], ["O", 0.6243, 0.9592, 0.7672], ["O", 0.6847, 0.9519, 0.9513], ["O", 0.4706, 0.9192, 0.4614], ["O", 0.2105, 0.7295, 0.5646], ["O", 0.7003, 0.3885, 0.9951], ["O", 0.753, 0.0061, 0.6744], ["O", 0.4931, 0.0866, 0.8174], ["O", 0.8772, 0.4582, 0.6287], ["O", 0.0036, 0.0411, 0.4778], ["O", 0.4275, 0.597, 0.6732], ["O", 0.031, 0.5614, 0.567], ["O", 0.2592, 0.6344, 0.8315], ["Hf", 0.9146, 0.6482, 0.9015], ["Si", 0.2036, 0.905, 0.6899], ["N", 0.6306, 0.1149, 0.4487], ["Si", 0.1154, 0.6162, 0.8185], ["O", 0.4697, 0.7712, 0.9592], ["O", 0.0675, 0.8497, 0.7006], ["N", 0.3665, 0.2343, 0.656], ["Hf", 0.865, 0.4422, 0.6918], ["O", 0.2834, 0.8041, 0.6638], ["O", 0.0567, 0.7464, 0.8026], ["O", 0.3258, 0.0731, 0.4982]]}, "definitions": "The barrier for holes is the channel's valence edge less the insulator's, and that for electrons is the insulator's conduction edge less the channel's. By our own rule, the glass's valence edge passes over one filled level for every 20 anions, which in oxides usually puts it 0.2 to 0.7 eV under the highest, and with nitrogen can put it further. Its conduction edge passes over up to as many empty levels that are spread over fewer than ten atoms.", "run_times": ["r²SCAN and HSE06 on the channel's crystal in our DFT code (8 atoms): 26 s on 16 vCPUs (Intel Xeon).", "melt, quench and vibrations of the glass with PET-MAD, 6 runs (116 atoms): 943 to 2,788 s each on 4 vCPUs (AMD EPYC, Intel Xeon).", "r²SCAN relaxation of the glass in our DFT code, 6 runs (116 atoms): 164 to 532 s each on 16 vCPUs (AMD EPYC, Intel Xeon).", "levels of the glass in our DFT code, once with HSE06 and twice with dielectric-dependent PBE0, 6 runs (116 atoms): 365 to 622 s each on 16 vCPUs (AMD EPYC, Intel Xeon).", "melt and quench of the insulator on the channel with PET-MAD, 10 runs (228 atoms): 996 to 1,320 s each on 16 vCPUs (AMD EPYC).", "r²SCAN relaxation of the stack in our DFT code, 10 runs (228 atoms): 113 to 448 s each on 16 vCPUs (Intel Xeon)."]}